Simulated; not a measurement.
{"formula": "ScGaCr2O6", "space_group": "R3", "property": "relaxed structure and formation energy", "method": {"name": "r²SCAN+U (U = 1 eV on Cr)", "program": "dft", "known_error": "On oxides and halides with a U in our tests, it missed measured formation enthalpies by 0.03 eV per atom and volumes by 1% on average. Its competing phases and elements may have used one too. Put on one zero, their energies agreed within 0.13 meV per atom in nine of ten, but about one magnetic run in fifty ended in another state."}, "notes": ["A learned potential took the relaxation's first steps, and DFT finished it. No distortion of lower symmetry was looked for, except any that an order of spins or orbitals brings, so the crystal may be unstable against one.", "The hull is built from a list of measured and predicted phases of these elements, in the same method. Most of those were relaxed by a learned potential and then loosely by DFT, which in a few left the potential's cell as it was.", "The energies of the metals with a U, and of O₂, F₂ and Cl₂, each have a shift that is fitted to measured formation enthalpies.", "A label such as Cr1 counts that element's sites, in the structure's order.", "Our list of phases has no other structure of this formula, so none was compared.", "In our tests on oxides, the gap in r²SCAN with a U missed measured ones by 0.5 eV on average, and was about as often too wide as too narrow.", "r²SCAN+U can choose the wrong magnetic order, or give one to a crystal that really has none."], "values": {"formation_energy_eV_per_atom": -2.682, "energy_above_hull_meV_per_atom": 38, "band_gap_eV": 2.84, "gap_is_direct": true, "least_direct_gap_eV": 2.84, "density_g_per_cm3": 5.14, "volume_Å3_per_atom": 10.17, "magnetic_order": "ferromagnetic", "kind_of_order_is_decided_in_this_method": true, "net_moment_μB_per_formula_unit": 6.0, "dimensions_of_bonding": 3, "is_polar": true, "nearest_neighbours_Å": {"Ga–O": 1.94, "Cr–O": 1.97, "Sc–O": 2.03}, "neighbours": {"Sc": "6 O (3 at 2.03 and 3 at 2.20 Å) [ScO₆ octahedron, angles 76 to 106°]", "Ga": "6 O (3 at 1.94 and 3 at 2.08 Å) [GaO₆ octahedron, angles 77 to 105°]", "Cr1": "6 O (3 at 2.00 and 3 at 2.02 Å) [CrO₆ octahedron, angles 80 to 99°]", "Cr2": "6 O (3 at 1.97 and 3 at 2.03 Å) [CrO₆ octahedron, angles 84 to 99°]", "O1": "1 Ga at 1.94 Å, 2 Cr at 2.00 and 2.03 Å and 1 Sc at 2.20 Å", "O2": "2 Cr at 1.97 and 2.02 Å, 1 Sc at 2.03 Å and 1 Ga at 2.08 Å"}, "shortest_distances_of_other_pairs_Å": {"Ga–Cr": 2.79, "Sc–Cr": 2.83, "Sc–Ga": 3.68, "Cr–Cr": 3.7}, "lowest_mixture_of_other_formulas": [{"formula": "Cr2O3", "space_group": "R-3c", "share_of_atoms": 0.417, "formation_energy_eV_per_atom": -2.375, "structure_is_from": "the Materials Project"}, {"formula": "Sc3CrO6", "space_group": "R-3", "share_of_atoms": 0.333, "formation_energy_eV_per_atom": -3.561, "structure_is_from": "Alexandria"}, {"formula": "Ga2O3", "space_group": "C2/m", "share_of_atoms": 0.25, "formation_energy_eV_per_atom": -2.176, "structure_is_from": "the Materials Project"}], "energy_above_that_mixture_meV_per_atom": 38}, "structure": {"cell": {"a": 5.079, "c": 13.655}, "sites": [["Sc", "3a", 0, 0, 0], ["Ga", "3a", 0, 0, 0.4956], ["Cr", "3a", 0, 0, 0.291], ["Cr", "3a", 0, 0, 0.7926], ["O", "9b", 0.0033, 0.3103, 0.8868], ["O", "9b", 0.0204, 0.7155, 0.39]], "relaxed_in": "r²SCAN+U (U = 1 eV on Cr)", "before_relaxation": {"source": "a calculated one from the Alexandria database", "space_group": "R3", "cell": {"a": 5.152, "c": 13.866}, "sites": [["Sc", "3a", 0, 0, 0], ["Ga", "3a", 0, 0, 0.4961], ["Cr", "3a", 0, 0, 0.2911], ["Cr", "3a", 0, 0, 0.7927], ["O", "9b", 0.0013, 0.3081, 0.8873], ["O", "9b", 0.0166, 0.7127, 0.3903]]}}, "notes_on_the_results": {"notes": ["Through its 6 O, Sc shares a face with 1 Cr, edges with 3 Cr, and corners with 6 Ga and 3 Cr. Through its 6 O, Ga shares a face with 1 Cr, edges with 3 Cr, and corners with 6 Sc and 3 Cr. Through its 6 O, Cr1 shares a face with 1 Ga, edges with 3 Sc, and corners with 3 Ga and 6 Cr (Cr–O–Cr 134 to 138°). Through its 6 O, Cr2 shares a face with 1 Sc, edges with 3 Ga, and corners with 3 Sc and 6 Cr (Cr–O–Cr 134 to 138°).", "The formation energy is relative to hcp Sc (ferromagnetic in r²SCAN, unlike the real metal; the moments lower that metal by about 40 meV per Sc atom), α-Ga, Cr's fitted energy and O₂'s fitted energy.", "Occupations of the d shells' natural orbitals, out of 1 for each spin, with U = 1 eV on Cr: Cr1, majority 0.98 × 3, 0.32 × 2 and minority 0.23 × 2, 0.09, 0.08 × 2; Cr2, majority 0.98 × 3, 0.31 × 2 and minority 0.23 × 2, 0.09, 0.08 × 2.", "The band gap is direct, at the zone-boundary point k = (0, 0.5, 1). Both edges of the gap belong to the majority spin. Here k is in the reciprocal axes of the conventional cell."]}, "run_times": {"relaxation_and_ground_state": ["The learned potential PET-OMat, first guess at the structure, which DFT may not use (10 atoms): 8 s on 4 vCPUs (AMD EPYC).", "r²SCAN+U single point, 8 runs: from 9 s (10 atoms, 98 k-points, light settings) to 18 s (20 atoms, 49 k-points, spin-polarised, light settings) on 4 vCPUs (AMD EPYC), summing to 98 s.", "r²SCAN+U single point, 10 runs (spin-polarised): from 9 s (10 atoms, 432 k-points) to 79 s (40 atoms, 128 k-points) on 16 vCPUs (AMD EPYC), summing to 4.1 min.", "r²SCAN+U relaxation, 3 runs (spin-polarised): from 10 s (10 atoms, 98 k-points, 6 steps) to 20 s (20 atoms, 54 k-points, 5 steps) on 16 vCPUs (AMD EPYC), summing to 43 s.", "r²SCAN+U single point with band energies, 3 runs (10 atoms, 8×8×8 k-mesh, spin-polarised): from 11 s (bands at 22 k-points) to 17 s (bands at 90 k-points) on 16 vCPUs (AMD EPYC), summing to 40 s.", "Together these used 95 vCPU-minutes."]}}